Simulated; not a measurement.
{"formula": "KMoO(P2O7)", "space_group": "P2_1/c", "property": "effective masses", "method": {"name": "r²SCAN+U without spin–orbit coupling or phonons, as the bare bands' conductivity masses, averaged over each edge's carriers at 300 K", "program": "The DFT code and BoltzTraP2 26.3.1"}, "notes": ["A carrier's mass is the harmonic mean over directions.", "The distance to the next band is the least at one k-point, among the states within 0.1 eV of the edge.", "The moments are held in their order, which a real crystal may have lost at 300 K. Another order, even of nearly the same energy, can halve or double a heavy mass.", "Values are capped at 50 mₑ. A heavier mass is only rough, and the interpolation's noise can make it far too light.", "These masses can depend strongly on the U, and with the same U two codes differed by a quarter in one of our tests. Real carriers in such a crystal may hop as small polarons, which are left out.", "The remaining notes are on the crystal's structure and ground state.", "The gap in r²SCAN+U may be too narrow, but a U on Mo or W can also open a gap in a crystal that is really a metal.", "r²SCAN+U can choose the wrong magnetic order, or give one to a crystal that really has none.", "A U can give moments to a compound with one d electron that really has none, as it does the metal SrVO₃, and VO₂, whose ions really pair."], "caution": "Some of these results are doubtful; see the notes after them.", "structure": {"cell": {"a": 5.087, "b": 11.756, "c": 12.546, "beta": 112.85}, "sites": [["K", "4e", 0.1743, 0.1325, 0.449], ["Mo", "4e", 0.4064, 0.1191, 0.1669], ["P", "4e", 0.1118, 0.0638, 0.865], ["P", "4e", 0.1168, 0.6936, 0.8516], ["O", "4e", 0.0418, 0.2116, 0.1147], ["O", "4e", 0.0693, 0.1749, 0.7854], ["O", "4e", 0.1451, 0.5868, 0.9179], ["O", "4e", 0.1864, 0.5289, 0.6457], ["O", "4e", 0.2417, 0.5283, 0.3155], ["O", "4e", 0.2989, 0.1052, 0.9833], ["O", "4e", 0.407, 0.7369, 0.8571], ["O", "4e", 0.4904, 0.133, 0.3094]], "relaxed_in": "r²SCAN+U (U = 2.7 eV on Mo)", "starting_structure": "a measured one from the Crystallography Open Database"}, "values": {"electron_mass_mₑ": "over 50", "electron_masses_by_direction_mₑ": {"along c": 35, "along b": 44, "normal to the bc plane": "over 50"}, "electron_density_of_states_mass_mₑ": 14, "effective_density_of_conduction_states_at_300_K_per_cm3": 1.3e+21, "distance_to_the_next_conduction_band_of_its_spin_eV": 0.0, "hole_mass_mₑ": 7.2, "hole_masses_by_direction_mₑ": {"along a": 2.5, "along b": "over 50", "normal to the ab plane": "over 50"}, "hole_density_of_states_mass_mₑ": 12, "effective_density_of_valence_states_at_300_K_per_cm3": 1e+21, "distance_to_the_next_valence_band_of_its_spin_eV": 0.0}, "ground_state": {"method": "r²SCAN+U", "program": "dft", "energy_above_hull_meV_per_atom": 0, "magnetic_order": "antiferromagnetic"}, "notes_on_the_results": {"notes": ["Electrons: 35.1 mₑ along c, 43.5 along b and 440 normal to the bc plane, with a harmonic mean of 56. Their density-of-states mass, with all bands and valleys, is 13.6 mₑ. At the edge's own wavevector, the next band of its spin lies 0.05 eV higher. Among the states within 0.1 eV of the edge, that vertical distance falls to zero.", "Holes: 2.45 mₑ along a, 110 along b and 940 normal to the ab plane, with a harmonic mean of 7.18. Their density-of-states mass, with all bands and valleys, is 12.0 mₑ. Two bands of one spin meet at the edge, to within 5 meV.", "The magnetic cell is twice as large as the crystal's primitive cell. That folds the bands, so the next band can be the same one, brought from another wavevector.", "A check of the slopes at some points suggests that the interpolation makes the electrons about 9% too heavy."], "on_the_method": {"known_error": "We have no test on magnets or on bands as narrow as its electrons' and holes', whose masses depend strongly on the functional and the U, and whose real carriers often hop as small polarons."}}, "run_times": {"this_property": ["r²SCAN+U single point with band energies, 7 runs (96 atoms, 36 k-points, spin-polarised): from 74 s (bands at 1 k-point) to 11 min (bands at 160 k-points) on 16 vCPUs (AMD EPYC), summing to 50 min.", "BoltzTraP2, band interpolation and Boltzmann transport (96 atoms, 24 bands, 100 irreducible k-points): 4 s on 4 vCPUs (AMD EPYC).", "Together these used 13 vCPU-hours."]}}